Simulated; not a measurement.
{"material": "amorphous Al₉₂Hf₈ oxynitride with 50% N", "nominal_atomic_percent": {"Al": 41.22, "Hf": 3.58, "N": 27.6, "O": 27.6}, "how_its_cells_were_made": "The learned potential PET-MAD-S 1.6 cooled 6 melts of about 100 atoms (starting temperature 3400 to 3900 K) at 75 to 86 K/ps, with its pressure corrected to DFT's, to 45% of their starting temperature, and then to 300 K in a few ps. VASP, in r²SCAN+rVV10 without spin, then relaxed each glass's atoms and volume at 0 K. Springs kept the hot anions from pairing. So fast a quench leaves more disorder than a real glass has, and the composition may really crystallise or unmix.", "cells": 6, "density": {"method": "The volume that VASP's r²SCAN+rVV10 gave after the learned potential's quench.", "known_error": "It was 4% from the measured density (root mean square) in 45 oxide glasses and dense films.", "g_per_cm3": 3.79}, "thermal_conductivity": {"method": "Calculated by the harmonic theory of Allen and Feldman, in r²SCAN+rVV10 without spin, by our plane-wave PAW DFT code. That relaxed each cell's atoms again at its volume, to 0.003 eV/Å, and found its force constants by perturbation theory, at 500 eV and Γ. They were interpolated to 4×4×4 wavevectors, with the long-ranged forces of the Born charges. A mode's diffusivity sums its couplings to the others by the heat flux, and we gave that sum's delta function a Gaussian's standard deviation of 1.5 to 1.6 meV, which is four spacings of the lower half of the modes. The modes have Bose–Einstein statistics, and the structure is frozen at every temperature. Anharmonicity, the long free paths of sound waves, any electrons' heat and a film's interfaces are left out.", "known_error": "It usually reads low, and it failed its check on films. For about 55 bulk oxide glasses at room temperature, it gave a median 0.8 of the measured value, and 0.65 to 1.1 for eight in ten. About a quarter of those were measured as diffusivities, which we multiplied by our own heat capacities. For 19 oxide and nitride films the median was 0.8 too, but that range was 0.5 to 1.6, and it predicted the changes between one laboratory's films no better than assuming none. In–Zn and In–Ga–Zn oxides read 0.45 to 0.75, and no oxide of Hf or Zr could be checked. Other temperatures are nearly unchecked, and the cold values can be much lower still, as Si₃N₄'s was at 100 K.", "numerical_tests": "In tests on three to fourteen oxide cells each, other k-points, a higher cutoff or HSE06 moved the value at 300 K by under 2%. Twice the atoms moved Al₂O₃'s by 2%, and SiO₂'s by −1 ± 8%. VASP's force constants, with our own sum, agreed within 3% in two cells.", "cautions": ["Some of these results are doubtful; see the notes after them."], "at_300_k_w_per_m_k": 1.3, "its_standard_error_over_the_cells": 0.02, "by_cell_at_300_k_w_per_m_k": {"1": 1.28, "2": 1.23, "3": 1.27, "4": 1.31, "5": 1.39, "6": 1.34}, "thermal_diffusivity_at_300_k_mm2_per_s": 0.553, "by_temperature_w_per_m_k": {"100 K": 0.468, "150 K": 0.768, "200 K": 1.0, "250 K": 1.18, "300 K": 1.3, "400 K": 1.47, "500 K": 1.56, "600 K": 1.62}, "notes_on_the_results": {"cautions": ["In cell 5, some interpolated modes away from Γ are imaginary, and are left out.", "In cell 5, halving or doubling the Gaussian changes the value at 100 K by 14%."]}}, "minimum_thermal_conductivity": {"method": "Cahill and Pohl's formula, for comparison, with the speeds of sound from Voigt's averages of VASP's r²SCAN+rVV10 elastic constants. For those a learned potential proposed how the ions follow a strain.", "known_error": "For about 75 oxides and nitrides, the value at 300 K was a median 1.0 times the measured one, and 0.7 to 1.6 for eight in ten. Such cells' Young's moduli average about a fifth under the measured ones, so the speeds are probably a tenth low.", "longitudinal_and_transverse_speeds_km_per_s": [8.02, 4.38], "at_300_k_w_per_m_k": 1.4, "at_high_temperature_w_per_m_k": 1.9}, "thermodynamics": {"method": "Our harmonic sums over the same r²SCAN+rVV10 modes of our DFT code, at constant volume.", "known_error": "They weren't checked against measurements. They leave out anharmonicity, expansion, the glass transition and the configurational entropy.", "heat_capacity_j_per_g_k": {"100 K": 0.175, "150 K": 0.311, "200 K": 0.436, "250 K": 0.54, "300 K": 0.623, "400 K": 0.738, "500 K": 0.808, "600 K": 0.851}, "vibrational_entropy_at_300_k_j_per_k_and_mole_of_atoms": 13.1, "zero_point_energy_mev_per_atom": 91.0}, "vibrations": {"method": "Our sums over the same harmonic r²SCAN+rVV10 modes and Allen–Feldman diffusivities of our DFT code, with the cells pooled. A participation ratio is 1 where all atoms share a mode's energy equally.", "known_error": "They weren't checked against measurements. In four cells of various glasses, VASP's wavenumbers agreed within about 5 cm⁻¹ (root mean square). So small a cell describes the lowest band poorly, and overstates a localised mode's participation ratio.", "columns": ["per cent of the modes", "their mean diffusivity in mm²/s", "per cent of the conductivity at 300 K", "their mean participation ratio at Γ", "per cent of the infrared intensity at Γ, by the Born charges of every cell"], "by_wavenumber_per_cm": {"0 to 100": [2.7, 1.047, 7.8, 0.1, 0.4], "100 to 200": [9.8, 0.648, 17.2, 0.34, 1.7], "200 to 300": [14.2, 0.682, 24.3, 0.47, 3.7], "300 to 400": [13.9, 0.67, 20.9, 0.47, 6.2], "400 to 500": [11.7, 0.542, 12.4, 0.45, 8.2], "500 to 600": [12.5, 0.379, 7.7, 0.4, 16.3], "600 to 700": [12.1, 0.268, 4.3, 0.32, 30.3], "700 to 800": [11.1, 0.259, 3.0, 0.27, 21.2], "800 to 900": [8.1, 0.271, 1.8, 0.23, 8.5], "900 to 1000": [3.6, 0.213, 0.5, 0.11, 3.3], "1000 to 1100": [0.2, 0.076, 0.0, 0.02, 0.3]}}, "dielectric_response": {"method": "Perturbation theory in r²SCAN+rVV10 by our DFT code, on a shifted 2×2×2 mesh, with the ions' part from the harmonic modes at Γ. One soft mode can dominate that part in a cell, so these are medians over every cell.", "known_error": "These weren't themselves checked against measurements. In 356 oxide cells both constants were a median 2% above those of a method in VASP, whose static constant erred by about 25% against measured oxides. That one was 1.6 to 1.8 times too high for five of nine films with much La or Zr, and only 0.4 to 0.6 of the four highest measured constants, those of Nb₂O₅, SrTa₂O₆, LaLuO₃ and a bismuth borate.", "electronic_dielectric_constant": 3.74, "static_dielectric_constant": 10.2, "mean_born_charges_e": {"Al": 2.67, "Hf": 4.18, "N": -2.43, "O": -2.1}}, "run_times": ["r²SCAN+rVV10 relaxation, perturbation theory with a field and Allen–Feldman sums in our DFT code, 6 runs (96 to 105 atoms): 301 to 479 s each on 16 vCPUs (AMD EPYC)."]}